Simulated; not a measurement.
{"formula": "Hf3Fe8Sn", "space_group": "R3m", "property": "orbital make-up of the electronic states", "method": {"name": "r²SCAN, with Löwdin's projections of the states", "program": "our DFT code", "known_error": "In our tests on 61 crystals, our DFT code and VASP agreed within 0.05 eV on a centre and 1 point on a share nine times in ten, but another choice of orbitals often changes a share by 10 to 60% of itself, and typically moves a centre by 0.1 eV, or by 0.3 for an early metal's d and 0.7 for a metal's p."}, "notes": ["Our DFT code projects the states on free atoms' orbitals, made orthogonal by Löwdin's method, and our own script averages over energy, so counts and shares are approximate.", "A shell's centre is the mean energy of the middle 80% of its filled states, over all its element's atoms, and its marks are the means around their 10% and 90% points. Its count includes its share of the bonds, so a formally empty shell has one too.", "Energies are from the Fermi level, and states are counted down to −12 eV, or −17 for Hf 5d, Sn 5s and Sn 5p. A shell may have gaps between its marks, so its centre is a mean and needn't be a level. Weight in a distant band can pull a mark far out, and the centre too.", "Densities of states are of both spins, and are converged to about 5%, except beside narrow peaks and in dips. Those at the Fermi level are averaged over about 0.1 eV, so beside a steep edge they take in its tail.", "The rest of the states lies in shells that aren't named, such as most elements' outer s, or in no orbital, as between the atoms. Most metals' empty p shells aren't projected on, so their neighbours' counts and shares take in part of that weight.", "These states are calculated without spin–orbit coupling, which would split Hf 5d and Sn 5p.", "The remaining notes are on the crystal's structure and ground state.", "r²SCAN can give a metal moments that are too large, or that the real one lacks, and can choose the wrong order."], "structure": {"cell": {"a": 4.968, "c": 24.328}, "sites": [["Hf", "3a", 0, 0, 0], ["Hf", "3a", 0, 0, 0.1257], ["Hf", "3a", 0, 0, 0.502], ["Fe", "3a", 0, 0, 0.3132], ["Fe", "3a", 0, 0, 0.813], ["Fe", "9b", 0.166, 0.834, 0.3971], ["Fe", "9b", 0.1676, 0.8324, 0.8956], ["Sn", "3a", 0, 0, 0.6268]], "relaxed_in": "r²SCAN", "starting_structure": "a calculated one from the Alexandria database"}, "values": {"filled_shells": {"Hf 5d": {"electrons_per_atom": 3.2, "centre_eV": -2.39, "lower_mark_eV": -4.8, "upper_mark_eV": -0.6}, "Fe 3d": {"electrons_per_atom": 6.8, "centre_eV": -2.41, "lower_mark_eV": -4.2, "upper_mark_eV": -0.8}, "Sn 5s": {"electrons_per_atom": 1.4, "centre_eV": -8.45, "lower_mark_eV": -9.8, "upper_mark_eV": -3.3}, "Sn 5p": {"electrons_per_atom": 3.2, "centre_eV": -3.87, "lower_mark_eV": -6.2, "upper_mark_eV": -0.9}}, "states_at_the_fermi_level_per_eV_per_atom": 0.38, "mean_states_per_eV_per_atom_in_ranges_from_the_fermi_level": {"−1.5 to 0 eV": 1.2, "−0.3 to 0 eV": 0.67, "0 to 0.3 eV": 0.43, "0 to 1.5 eV": 0.72}, "shares_at_the_fermi_level_percent": {"Fe 3d": 55, "Hf 5d": 19, "Sn 5p": 6, "Sn 5s": 1, "the rest": 19}, "states_at_the_fermi_level_per_eV_per_atom_of_its_element": {"Hf 5d": 0.29, "Fe 3d": 0.31, "Sn 5s": 0.023, "Sn 5p": 0.27}}, "ground_state": {"method": "r²SCAN", "program": "our DFT code", "energy_above_hull_meV_per_atom": 0, "magnetic_order": "ferrimagnetic"}, "notes_on_the_results": {"notes": ["Within 1.5 eV of the Fermi level the density of states, per eV and atom and averaged over about 0.1 eV, is highest (1.92) at −1.30 eV. Within 1.5 eV of the Fermi level it is lowest (0.36) at +0.05 eV."]}, "run_times": {"this_property": ["Our DFT code, r²SCAN single point with density of states (12 atoms, 9×9×9 k-mesh, 16×16×16 k-mesh for the density of states, spin-polarised): 4.4 min on 16 vCPUs (AMD EPYC)."]}}